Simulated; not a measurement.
{"formula": "K2SiO3", "space_group": "P2_1/c", "property": "relaxed structure and ground state", "method": {"name": "r²SCAN+rVV10", "program": "dft", "in_general": "The crystal is relaxed with density functional theory in a plane-wave PAW code, using r²SCAN+rVV10, with spin. That is r²SCAN, a meta-GGA functional, with the nonlocal rVV10 term for dispersion forces. DFT starts from a learned potential's guess (PET-MAD or PET-OMat) where that lies near the starting structure, and from the starting structure too where the guess goes far. A few collinear magnetic orders are tried wherever a moment survives, and the relaxation keeps the starting symmetry unless such an order lowers it. All this is at 0 K, for perfectly ordered crystals, without zero-point energy, spin–orbit coupling or a Hubbard U."}, "values": {"volume_Å3_per_atom": 16.36, "density_g_per_cm3": 2.61, "formation_energy_eV_per_atom": -2.572, "cohesive_energy_eV_per_atom": 5.11, "band_gap_eV": 4.5, "least_direct_gap_eV": 4.52, "magnetic_order": "none"}, "structure": {"cell": {"a": 6.233, "b": 12.652, "c": 15.663, "beta": 107.47}, "sites": [["K", "4e", 0.0265, 0.1171, 0.419], ["K", "4e", 0.1125, 0.1148, 0.8592], ["K", "4e", 0.1116, 0.6989, 0.3003], ["K", "4e", 0.2712, 0.5853, 0.5287], ["K", "4e", 0.3426, 0.5033, 0.779], ["K", "4e", 0.4191, 0.642, 0.9976], ["Si", "4e", 0.1735, 0.1157, 0.6358], ["Si", "4e", 0.2732, 0.1526, 0.1012], ["Si", "4e", 0.4727, 0.2476, 0.2864], ["O", "4e", 0.062, 0.5817, 0.8512], ["O", "4e", 0.1006, 0.0636, 0.1135], ["O", "4e", 0.1308, 0.233, 0.5831], ["O", "4e", 0.2713, 0.7295, 0.6574], ["O", "4e", 0.2863, 0.0365, 0.5818], ["O", "4e", 0.3101, 0.197, 0.3377], ["O", "4e", 0.353, 0.1405, 0.7372], ["O", "4e", 0.3934, 0.1316, 0.0263], ["O", "4e", 0.4727, 0.171, 0.1992]], "relaxed_in": "r²SCAN+rVV10", "starting_structure": "a measured one from the Crystallography Open Database", "before_relaxation": {"space_group": "P2_1/c", "cell": {"a": 6.27, "b": 12.808, "c": 15.788, "beta": 107.47}, "sites": [["K", "4e", 0.0203, 0.1136, 0.4194], ["K", "4e", 0.1092, 0.1185, 0.8619], ["K", "4e", 0.1189, 0.6938, 0.3005], ["K", "4e", 0.2738, 0.5856, 0.5283], ["K", "4e", 0.3442, 0.5062, 0.7802], ["K", "4e", 0.4253, 0.645, 0.9961], ["Si", "4e", 0.1718, 0.1206, 0.6372], ["Si", "4e", 0.2729, 0.1506, 0.1034], ["Si", "4e", 0.467, 0.245, 0.2875], ["O", "4e", 0.0604, 0.5869, 0.8501], ["O", "4e", 0.1018, 0.0627, 0.1131], ["O", "4e", 0.1327, 0.2363, 0.5846], ["O", "4e", 0.28, 0.7324, 0.655], ["O", "4e", 0.2825, 0.0426, 0.5838], ["O", "4e", 0.3049, 0.1966, 0.3375], ["O", "4e", 0.3492, 0.1441, 0.7373], ["O", "4e", 0.3991, 0.1306, 0.0325], ["O", "4e", 0.4681, 0.1689, 0.2026]]}}, "measured": ["Measured at an unlisted temperature: a = 6.270 Å, b = 12.808 Å, c = 15.788 Å and β = 107.47° (Revue de Chimie Minerale 18, 593, 1981; COD 1530995). The relaxed volume is 2.6% smaller. In the measured cell, the relaxed fractional coordinates put every atom within 0.10 Å of its measured place."], "notes_on_the_results": {"notes": ["Relaxed K₂SiO₃: space group P2_1/c, 72 atoms in the primitive cell, 16.36 Å³ per atom, 2.61 g/cm³", "Neighbours: K1 has 6 O at 2.67 to 2.86 Å. K2 has 6 O (5 at 2.69 to 2.78 and 1 at 3.17 Å). K3 has 6 O at 2.61 to 2.93 Å [1 more O at 3.44 Å]. K4 has 5 O at 2.56 to 2.85 Å [1 more O at 3.46 Å]. K5 has 6 O at 2.55 to 2.77 Å [1 more O at 3.39 Å]. K6 has 7 O at 2.72 to 3.47 Å and 2 K at 3.32 and 3.42 Å [1 more O at 3.59 Å]. Si1, Si2 and Si3 have 4 O at 1.59 to 1.68 Å [SiO₄ tetrahedron, angles 103 to 118°]. O1, O5 and O6 have 1 Si at 1.60 Å and 5 K at 2.55 to 3.17 Å. O2 has 1 Si at 1.61 Å and 5 K at 2.70 to 2.75 Å. O3 has 2 Si at 1.68 Å (133° apart) and 4 K (2 at 2.83 to 2.86 and 2 at 3.46 to 3.47 Å). O4 has 1 Si at 1.60 Å and 6 K (4 at 2.70 to 2.86 and 2 at 3.34 to 3.39 Å). O7 and O9 have 2 Si at 1.67 to 1.68 Å (130 to 132° apart) and 2 K at 2.61 to 2.78 Å. O8 has 1 Si at 1.59 Å and 4 K at 2.56 to 3.16 Å. The shortest Si–Si distance is 3.04 Å and K–Si 3.21 Å.", "Formation energy: −2.572 eV per atom, from bcc K (space group Im-3m), Si (space group Fd-3m) and O₂ molecules.", "Cohesive energy: 5.11 eV per atom, from free atoms. The elements' own are K 0.92, Si 4.82, O 2.85. The calculated values leave out spin–orbit coupling, which hardly changes the cohesive energy of this crystal, though the value then rounds to 5.10. That estimate has only the changes in the elements' own cohesive energies.", "Magnetism: no moments survive from a start with parallel spins.", "Band gap (r²SCAN+rVV10): 4.50 eV, indirect, from the zone-boundary point k = (0, 0.5, 0.5) to Γ. The least direct gap is 4.52 eV, at Γ. Here k is in the reciprocal axes of the conventional cell."]}, "run_times": {"this_calculation": ["The learned potential PET-MAD, first guess at the structure, which DFT may not use (72 atoms): 20 s on 4 vCPUs (AMD EPYC).", "r²SCAN+rVV10 single point, 2 runs (72 atoms): 36 s (8 k-points, spin-polarised) and 42 s (45 k-points) on 16 vCPUs.", "r²SCAN+rVV10 relaxation (72 atoms, 8 k-points, 6 steps): 55 s on 16 vCPUs (Intel Xeon).", "r²SCAN+rVV10 single point with band energies, 2 runs (72 atoms, 8 k-points): 55 s (bands at 37 k-points) and 60 s (bands at 20 k-points) on 16 vCPUs.", "Together these used 67 vCPU-minutes."]}}